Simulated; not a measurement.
{"formula": "GdBO3", "space_group": "C2/c", "property": "lattice thermal conductivity", "of": {"temperature_K": 300}, "method": {"name": "the phonons' Boltzmann equation with three-phonon, four-phonon and isotope scattering but none by spins, and wave-like tunnelling between branches, on forces from r²SCAN", "program": "The DFT code, phono3py 4.13 and FourPhonon 1.3, with our own scripts for the force constants", "known_error": "In our test of r²SCAN near 300 K on 44 crystals that are bonded in three dimensions, it lay typically 13% above single crystals' measured values and 50% above polycrystals', and one in ten was off by a factor of 2. None of those was a metal or a magnet, or held hydrogen."}, "notes": ["The crystal is taken as perfectly ordered, and any mixing of its elements on one kind of site, as in a solid solution, would usually lower the conductivity, and greatly if their masses differ widely.", "The conductivity is a mean over directions, for the perfect lattice as it is at 0 K, whether or not that survives to this temperature.", "The force constants were fitted to the forces in 70 randomly displaced supercells, with Born charges found by perturbation theory with PBEsol, on the crystal as relaxed in that.", "The strongest bonds set the cubic forces' share, which says little of a loosely held atom.", "The carriers' medians are weighted by the heat that each mode carries, and that of the free path needn't be the product of the other two. These medians follow whichever modes still carry the heat, so more scattering can raise them.", "Branches are counted from the lowest at each wavevector.", "The phonons' mesh has 210 wavevectors, and a listed mode's share of the heat is that of all its equivalent wavevectors together. The modes nearest Γ also stand for the longer waves that the mesh misses, so their shares, and those of the lowest frequencies, depend on the mesh.", "Tunnelling between branches is in the conductivity, and is left out of the shares of the heat and of the medians.", "An element's sites are numbered in the order in which the structure lists them.", "The heat capacity and the diffusivity too are the vibrations' alone.", "Wavevectors q are in the reciprocal axes of the conventional cell.", "The remaining notes are on the crystal's structure and ground state.", "The gap in r²SCAN is typically 20 to 30% too narrow, by our tests.", "r²SCAN can choose the wrong magnetic order, or give one to a crystal that really has none."], "caution": "The crystal's structure or ground state is in some doubt; see the notes after the results.", "structure": {"cell": {"a": 11.48, "b": 6.638, "c": 9.675, "beta": 112.89}, "sites": [["Gd", "4c", 0.25, 0.25, 0], ["Gd", "8f", 0.0858, 0.2433, 0.4993], ["B", "4e", 0, 0.8208, 0.25], ["B", "8f", 0.1185, 0.4637, 0.247], ["O", "4e", 0, 0.3692, 0.25], ["O", "8f", 0.0475, 0.0691, 0.8898], ["O", "8f", 0.1062, 0.3105, 0.7479], ["O", "8f", 0.1257, 0.409, 0.1058], ["O", "8f", 0.2205, 0.409, 0.3868]], "relaxed_in": "r²SCAN", "starting_structure": "a calculated one from the Materials Project"}, "values": {"conductivity_W_per_m_K": 7.2, "conductivity_by_axis_W_per_m_K": {"a": 6.6, "b": 6.7, "c": 7.8}, "principal_conductivities_W_per_m_K": [6.6, 6.7, 8.2], "isotopically_pure_conductivity_W_per_m_K": 7.2, "conductivity_in_100_nm_grains_W_per_m_K": 3.8, "conductivity_by_axis_within_one_100_nm_grain_W_per_m_K": {"a": 3.7, "b": 3.4, "c": 4.1}, "frequency_below_which_heat_is_carried_in_100_nm_grains_cm-1": {"50%": 72, "90%": 233}, "percent_of_heat_by_the_lowest_three_branches_in_100_nm_grains": 68, "lattice_thermal_diffusivity_mm2_per_s": 3.1, "isochoric_heat_capacity_MJ_per_m3_K": 2.34, "heat_carriers": {"median_free_path_nm": 93, "median_speed_km_per_s": 3.5, "median_lifetime_ps": 22, "percent_of_heat_capacity_that_carries_half_the_heat": 0.41}, "frequency_below_which_heat_is_carried_cm-1": {"50%": 59, "90%": 128}, "percent_of_heat_by_frequency_cm-1": {"0 to 50": 33, "50 to 75": 37, "75 to 100": 15, "100 to 125": 5, "125 to 150": 3, "150 to 175": 1, "175 to 200": 1, "200 to 225": 0, "225 to 250": 1, "over 250": 5}, "percent_of_heat_by_branch": {"1": 28, "2": 25, "3": 29, "4": 2, "5": 4, "6": 1, "7 to 90": 12}, "modes_that_carry_the_most_heat": [{"branch": 3, "at": "q = (0, 0, 1/5)", "equivalent_wavevectors": 2, "frequency_cm-1": 54, "speed_km_per_s": 7.1, "lifetime_ps": 50, "percent_of_heat": 6.9}, {"branch": 3, "at": "q = (0, 1/7, 0)", "equivalent_wavevectors": 2, "frequency_cm-1": 45, "speed_km_per_s": 6.2, "lifetime_ps": 46, "percent_of_heat": 4.5}, {"branch": 3, "at": "q = (0, 1/7, 1/5)", "equivalent_wavevectors": 4, "frequency_cm-1": 71, "speed_km_per_s": 6.3, "lifetime_ps": 22, "percent_of_heat": 4.3}, {"branch": 3, "at": "q = (1/3, 0, −1/5)", "equivalent_wavevectors": 2, "frequency_cm-1": 66, "speed_km_per_s": 6.0, "lifetime_ps": 26, "percent_of_heat": 3.4}, {"branch": 1, "at": "q = (0, 1/7, 1/5)", "equivalent_wavevectors": 4, "frequency_cm-1": 37, "speed_km_per_s": 3.5, "lifetime_ps": 57, "percent_of_heat": 3.3}, {"branch": 1, "at": "q = (0, 1/7, 0)", "equivalent_wavevectors": 2, "frequency_cm-1": 27, "speed_km_per_s": 3.6, "lifetime_ps": 89, "percent_of_heat": 3.1}, {"branch": 3, "at": "q = (1/3, 1/7, −1/5)", "equivalent_wavevectors": 4, "frequency_cm-1": 78, "speed_km_per_s": 5.4, "lifetime_ps": 17, "percent_of_heat": 2.8}, {"branch": 3, "at": "q = (1/3, 0, 0)", "equivalent_wavevectors": 2, "frequency_cm-1": 69, "speed_km_per_s": 6.2, "lifetime_ps": 20, "percent_of_heat": 2.7}], "heat_capacity_weighted_anharmonic_linewidth_percent_of_frequency": 1.7, "cubic_forces_at_classical_thermal_displacements_percent_of_harmonic": 12, "four_phonon_percent_of_heat_carrying_phonons_scattering": 4, "tunnelling_percent_of_conductivity": 5}, "ground_state": {"method": "r²SCAN", "program": "dft", "energy_above_hull_meV_per_atom": 0, "magnetic_order": "antiferromagnetic", "kind_of_order_is_decided_in_this_method": false}, "notes_on_the_results": {"notes": ["The direction of the lowest principal value lies 8° from a.", "The forces are those of the antiferromagnetic state that was calculated, at 0 K. Its spins then have less symmetry than the crystal, so the fit averages the force constants over their domains, and misses the harmonic forces by 0.4%. Heat that the spins carry is left out, and so is their scattering of phonons. That scattering would lower the lattice's part, above all where the spins are disordered. In our test at 300 K, MnF₂, MnO and MnTe, and NiO and Fe₂O₃ with a U, came out at 0.7 to 1.4 times their measured conductivities, but Cr₂O₃ at 3.4 times.", "The conductivity would be 4% higher without four-phonon scattering, and unchanged in the relaxation-time approximation.", "Our own correction for the longest sound waves, which phono3py's mesh samples poorly, gives 21% of the conductivity.", "The grains' walls are taken to scatter every phonon. The conductivity in grains includes 0.37 W/(m K) of tunnelling, which was calculated again with the walls' scattering added to the modes' widths. The values by axis within one grain include tunnelling.", "Tunnelling isn't calculated again for the mean values without four-phonon scattering and with one isotope of each element, but is held at 0.37 W/(m K).", "By the fitted force constants, the lowest optical mode at Γ is 88 cm⁻¹, moving the atoms mostly along b, with 97% of its kinetic energy on Gd (49% on Gd1 and 48% on Gd2); and the lowest mode of the waves that double the cell, at q = (0, 0, 1/2), is 67 cm⁻¹, moving the atoms mostly along b, with 86% of its kinetic energy on Gd (54% on Gd2 and 33% on Gd1) and 11% on O. A mode can be low because its atoms are heavy, so these shares needn't show which atom is held most loosely.", "A separate calculation of its harmonic spectrum, by frozen waves, found no imaginary mode at its own wavevectors.", "The remaining notes are on the crystal's structure and ground state.", "The magnetic order is undecided, since the lowest states are too close to rank with confidence.", "The gap depends on the order: in r²SCAN and on the same k-points, another state, with a net moment of 2.3 μB per formula unit, has a gap that is 0.08 eV narrower."]}, "run_times": {"this_property": ["Drawing of randomly displaced supercells: 3 s on 4 vCPUs (Intel Xeon).", "r²SCAN single point, 74 runs (spin-polarised): from 16 s (90 atoms, 2 k-points) to 96 s (150 atoms, 6 k-points) on 16 vCPUs (AMD EPYC), summing to 58 min.", "PBEsol single point, 2 runs (30 atoms, spin-polarised): 16 s (30 k-points) and 57 s (144 k-points) on 16 vCPUs (AMD EPYC).", "PBEsol relaxation (30 atoms, 30 k-points, spin-polarised, 6 steps): 28 s on 16 vCPUs (AMD EPYC).", "PBEsol single point with band energies, 2 runs (30 atoms, 144 k-points, spin-polarised): 81 s (bands at 61 k-points) and 2.3 min (bands at 134 k-points) on 16 vCPUs (AMD EPYC).", "PBEsol DFPT permittivity and Born charges with their ground state (30 atoms, 30 k-points, further k-points of its own for the field's response, spin-polarised): 1.8 min on 16 vCPUs (AMD EPYC).", "phono3py and FourPhonon, phonon Boltzmann transport with three-phonon scattering and randomly sampled four-phonon processes, after a fit of force constants to given forces (30 atoms, 210 three-phonon q-points): 9.7 min on 16 vCPUs (Intel Xeon).", "Together these used 20 vCPU-hours."]}}